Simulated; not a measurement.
{"formula": "Na2Cu2NpTe4", "space_group": "P-1", "property": "electric field gradients and quadrupole couplings", "method": {"name": "r²SCAN+rVV10", "program": "dft", "known_error": "In our tests on 74 crystals, none a known magnet or with a U, 83 quadrupole couplings lay typically 10% from the measured ones, but small ones can be far off, and in four salts with nearly degenerate d orbitals Fe's Mössbauer splittings were mostly 1.6 to 3 times too large."}, "notes": ["The gradients are for atoms at rest. Vzz is the tensor's principal value of largest size. A coupling is the size of eQVzz/h, for the isotope's tabulated quadrupole moment Q (Stone, IAEA, INDC(NDS)-0833, 2021). A site's number counts its element's sites in the structure's order.", "Spin–orbit coupling is left out, which can move the gradients at and beside Np and Te. In our tests it moved some heavy elements' by next to nothing, and Bi's in Bi₂Se₃ by over half.", "The gradients are those of the magnetic state, whose order, uneven filling of the orbitals or slight distortion can give a site a gradient or an asymmetry that the structure's symmetry forbids. Where it makes a site's atoms differ, the largest is given. An NQR line leaves out the hyperfine field of that order, which would split it.", "The remaining notes are on the crystal's structure and ground state.", "A partly filled 5f shell has several states in r²SCAN, and a calculation can end in one that is up to 0.1 eV per atom above the lowest, with another gap and another ranking of the magnetic orders. An order of the 5f electrons can distort a crystal far more here than it really does: in our tests it strained a cubic one by 3.5%.", "The ground state's moments on neptunium are the spins alone, without the orbital moments that spin–orbit coupling brings. The real moments on neptunium, and their order, may be quite different, or they may vanish.", "r²SCAN+rVV10 can choose the wrong magnetic order, or give one to a crystal that really has none."], "caution": "Some of these results are doubtful; see the notes after them.", "values": {"sites": {"Na": {"Vzz_1e21_V_per_m2": 0.41, "asymmetry": 0.74, "isotope": "23Na", "quadrupole_coupling_size_MHz": 1.04, "highest_NQR_line_MHz": 0.566}, "Cu": {"Vzz_1e21_V_per_m2": -1.65, "asymmetry": 0.73, "Vzz_axis": "at 40° to its shortest bond (to Cu)", "isotope": "63Cu", "quadrupole_coupling_size_MHz": 8.8, "highest_NQR_line_MHz": 4.77}, "Np": {"Vzz_1e21_V_per_m2": null}, "Te1": {"Vzz_1e21_V_per_m2": 13.7, "asymmetry": 0.85}, "Te2": {"Vzz_1e21_V_per_m2": 13.6, "asymmetry": 0.29}}}, "structure": {"cell": {"a": 4.288, "b": 7.871, "c": 8.105, "alpha": 112.48, "beta": 95, "gamma": 101.51}, "sites": [["Na", "2i", 0.1704, 0.2712, 0.5522], ["Cu", "2i", 0.3689, 0.6357, 0.0068], ["Np", "1a", 0, 0, 0], ["Te", "2i", 0.1896, 0.4299, 0.201], ["Te", "2i", 0.4623, 0.0207, 0.7401]], "relaxed_in": "r²SCAN+rVV10", "starting_structure": "a calculated one from the Alexandria database"}, "ground_state": {"method": "r²SCAN+rVV10", "program": "dft", "energy_above_hull_meV_per_atom": 21, "magnetic_order": "antiferromagnetic"}, "notes_on_the_results": {"notes": ["In 10²¹ V/m², Vzz comes out as +4.79 (asymmetry 0.77) at Np. That isn't given as a value, since the f shell may be partly filled, and this calculation can't be relied on for which of its orbitals are filled.", "By Löwdin's projections, Cu's d orbitals hold 9.81 electrons, and dxy + dx²−y² − (dxz + dyz)/2 − dz² is −0.03, with z along the axis of Vzz. These counts move charge from anions to cations, so they compare only between sites with like neighbours, and to about 0.03 electron. A positive imbalance makes Vzz more positive, but uneven p orbitals, which aren't counted, often outweigh it.", "Where the asymmetry is near 1, Vzz's sign and axis say little.", "The remaining notes are on the crystal's structure and ground state.", "The crystal's relaxation began in space group C2/m with 9 atoms in the primitive cell, and didn't keep that symmetry.", "The ground state's band edges weren't searched for again with spin–orbit coupling, so its gap with that may be too wide.", "In r²SCAN+rVV10, a gap as narrow as this crystal's is often half the real one, or less."]}, "run_times": {"this_property": ["r²SCAN+rVV10 single point with electric field gradients (18 atoms, 240 k-points, spin-polarised): 11 min on 16 vCPUs (Intel Xeon).", "r²SCAN+rVV10 single point (18 atoms, 240 k-points, spin-polarised): 2.6 min on 16 vCPUs (AMD EPYC).", "Together these used 3.7 vCPU-hours."]}}